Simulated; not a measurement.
{"step": "Si–H → bare Si + H in a nearby bond, in a cell of charge −1", "site": "a dangling bond on Si, backed by three Si (a centre of the Pb family)", "place": "0.9 Å into the Si from interface 1, Si(001) under Si₄O₅N₂", "stack": "Si₄O₅N₂ on Si(001)", "series": ["H that leaves one passivated site, to end in a nearby bond (at H119, a dangling bond on Si, backed by three Si (a centre of the Pb family)) in a stack of Si₄O₅N₂ on Si(001), by the charge", "the step X–H → bare X + H in a nearby bond, in a cell of charge −1 (X is the site's own atom), at the dangling bonds in a stack of Si₄O₅N₂ on Si(001)"], "model": "The clean cell has 236 atoms and is 11.5 × 11.5 Å in the plane. It repeats 18 Å of Si and 11 Å of amorphous Si₄O₅N₂, with no vacuum. In the plane the Si has r²SCAN's lattice constant (a = 5.444 Å). The film is one small, fully bonded network of about 2.4 g/cm³, which stands in for the glass. The channel's atoms with one, two and three bonds to O or N number 4, 4 and 1 at interface 1, and 4, 5 and 3 at interface 2. The cell is one of 48 networks that were annealed by switching bonds under a model of springs, with six H atoms on chosen sorts of site. The learned potential PET-MAD relaxed the lowest, and r²SCAN chose among eight for a low energy, a clean gap, a small field in the channel and a usual density. The cell was aged until 47 anneals and pushes with PET-MAD proposed nothing that r²SCAN put 0.01 eV lower. r²SCAN then relaxed its atoms and its period. A real interface has many local structures, and this is only one.", "method": "Plane-wave PAW DFT in our DFT code, with waves that fade out about a cutoff of 510 eV and end at 561, the one k-point (¼, ¼, ¼) and 0.01 eV of Gaussian smearing. A model of springs sketched routes for this step, with its possible partners and the sides from which they meet. A learned potential followed those, and proposed 4 routes. The meta-GGA r²SCAN took a single point at each one's top, and relaxed the ends of each, with all atoms free in a fixed lattice. It ran a climbing-image nudged elastic band of five inner images on 1 of them. The screened hybrid HSE06 then relaxed that route's ends and band again. The values in the double range-separated hybrid HISS are single points on HSE06's structures. A charge's periodic images are removed by this study's own solution of Komsa and Pasquarello's model for layered dielectrics. A band edge is the bulk's in the same functional, lined up by the potential in its layer. Every functional's start, top and end were solved with a search for lower electronic states. This is one step at one site of one model, and another mechanism can be lower. The energies have no vibrations, tunnelling or temperature.", "known_errors": "Against 10 measured activation energies of H₂'s reaction with dangling bonds and of the H's loss, with zero-point terms, HSE06 was 0.35 eV off on average (16% of their size). That missed our marks, but beat predicting no change between like cases. The others' mean misses were: HISS 0.36 eV (17%), r²SCAN 0.39 eV (18%). At the Si and Ge of a channel, its barriers counted from H₂ in the gas were on average 0.33 eV too low (21%), and its energies to free an H atom 0.48 eV too high (18%). Some of the measured barriers count from H₂ dissolved in the oxide, which could move that first error by 0.1 eV (6%) either way. Those are all in Si, SiGe, SiC or SiO₂, and no other material's, passivant's or step's energy was checked. In 162 cases drawn at random, a wider search from another seed found a top over 0.1 eV lower in r²SCAN for 11, by up to 1.05 eV (65% of its barrier). In 124 cases, VASP's r²SCAN barrier on the same structures differed by 0.01 eV on average (0.9%).", "notes": ["In HSE06 and r²SCAN the program warned that an end may lie above its minimum, which would make the barrier from it too low.", "In HSE06 the path passes a well of at least 1.95 eV, so it is more than one step, and only one of its tops was climbed.", "In HSE06 the path dips at least 1.95 eV under its end on that side of the top, so the barrier from that dip is higher.", "In r²SCAN the path passes a well of at least 1.63 eV, so it is more than one step, and only one of its tops was climbed.", "In r²SCAN the path dips at least 1.63 eV under its end on that side of the top, so the barrier from that dip is higher.", "In r²SCAN another route's end, with the products placed otherwise, lies 0.09 eV under this one's, so the barrier from there is that much higher.", "In HSE06, HISS and r²SCAN the start has an electron in the stack's own bands, or on atoms further from the site. Its energy then may depend on this thin cell, so no barrier or reaction energy uses it.", "In r²SCAN the end has an electron in the stack's own bands, or on atoms further from the site. Its energy then may depend on this thin cell, so no barrier or reaction energy uses it."], "conventions": "The reaction energy is the end's less the start's. Each is this route's own local minimum, with the reactants or the products side by side, and their lowest form can lie well under it. Atoms keep their numbers in the clean stack, but for added ones and the site's own H, which follow those, and z runs across the layers. Each near atom is given in one periodic image, so a bond may cross the cell's edge. An IAO charge is an atom's charge in our DFT code's intrinsic atomic orbitals. This thin cell's gap is wider than the bulk's, so it can hold a carrier on atoms that it would leave in a thick layer.", "bonds_in_HSE06": {"broken": ["Si103–Si117", "Si112–H237"], "formed": ["Si103–H237", "Si117–H237"]}, "reverse_barrier_eV": {"HSE06": 0.38, "HISS": 0.39}, "eV over the neutral passivated site alone and an electron at the conduction edge of Si": {"top": {"HSE06": 2.79, "HISS": 3.0, "r²SCAN": 2.74}, "end": {"HSE06": 2.41, "HISS": 2.61}}, "paths": {"HSE06": {"distance_along_it_angstrom": [0.0, 1.86, 3.79, 4.99, 6.99, 8.16, 9.83], "uncorrected_energy_eV": [0.0, 2.37, 0.99, 0.09, 1.87, 1.91, 2.04], "lengths_angstrom": {"Si103–Si117": [2.38, 2.36, 2.38, 2.38, 2.35, 2.44, 3.22], "Si103–H237": [2.97, 1.69, 2.1, 2.86, 2.36, 2.16, 1.68], "Si112–H237": [1.5, 1.55, 1.52, 1.49, 1.99, 2.86, 2.99], "Si117–H237": [4.01, 3.01, 3.5, 3.96, 1.75, 1.53, 1.57]}}, "r²SCAN": {"distance_along_it_angstrom": [0.0, 1.9, 3.76, 4.95, 6.55, 7.74, 9.39], "uncorrected_energy_eV": [0.0, 2.32, 0.93, 0.33, 1.82, 1.9, 1.96], "lengths_angstrom": {"Si103–Si117": [2.38, 2.36, 2.38, 2.38, 2.35, 2.48, 3.2], "Si103–H237": [2.97, 1.65, 2.14, 2.68, 2.34, 2.14, 1.66], "Si112–H237": [1.5, 1.56, 1.51, 1.5, 2.04, 2.97, 2.99], "Si117–H237": [4.0, 3.02, 3.53, 3.56, 1.74, 1.53, 1.57]}}}, "hydrogen's_vibrations_in_r²SCAN": {"moving_atoms_with_all_others_held": ["H237"], "harmonic_modes_per_cm": {"start": [595, 692, 2102], "top": ["286i", 431, 1955], "end": [584, 724, 1835]}, "zero_point_energy_to_add_eV": {"barrier": {"H": -0.062, "D": -0.044}, "reverse_barrier": {"H": -0.047, "D": -0.033}, "reaction_energy": {"H": -0.015, "D": -0.011}}}, "electrons_in_HSE06": {"gap of Si, eV": 1.13, "start": {"iao_charges": {"H237": -0.1, "Si112": -0.01, "Si103": -0.1, "Si117": 1.06}, "hirshfeld_spins": {"Si27": 0.01, "Si44": 0.01, "Si56": 0.01, "Si59": 0.01}}, "top": {"iao_charges": {"H237": -0.12, "Si112": -0.24, "Si103": -0.05, "Si117": 1.07}, "hirshfeld_spins": {"Si103": 0.21, "Si112": 0.09, "Si117": 0.05, "Si91": 0.04}, "localised orbitals over the valence edge of Si": [{"eV": 0.24, "spin": "down", "filling": 1.0, "largest_shares": {"Si112": 0.38, "Si118": 0.07, "Si104": 0.07, "H237": 0.06}}, {"eV": 1.38, "spin": "up", "filling": 1.0, "largest_shares": {"Si103": 0.19, "Si112": 0.08, "H237": 0.05, "Si117": 0.04}}]}, "end": {"iao_charges": {"H237": -0.18, "Si112": -0.4, "Si103": 0.13, "Si117": 1.22}, "hirshfeld_spins": {"Si103": 0.12, "Si117": 0.04, "Si108": 0.04, "Si82": 0.03}, "localised orbitals over the valence edge of Si": [{"eV": 0.31, "spin": "up", "filling": 1.0, "largest_shares": {"Si112": 0.41, "Si118": 0.07}}, {"eV": 0.33, "spin": "down", "filling": 1.0, "largest_shares": {"Si112": 0.42, "Si118": 0.07}}]}}, "ends_in_HSE06": {"start": [{"atom": "H237", "bonds_angstrom": {"Si112": 1.499}}, {"atom": "Si112", "bonds_angstrom": {"H237": 1.499, "Si103": 2.319, "Si104": 2.343, "Si118": 2.348}, "bond_angles_degrees": [95.5, 98.0, 100.1, 114.6, 117.5, 122.4]}, {"atom": "Si103", "bonds_angstrom": {"Si112": 2.319, "Si91": 2.362, "Si117": 2.377, "Si93": 2.377}, "bond_angles_degrees": [98.6, 102.1, 108.4, 109.7, 116.4, 119.6]}, {"atom": "Si117", "bonds_angstrom": {"O187": 1.625, "O213": 1.666, "Si103": 2.377, "Si108": 2.501}, "bond_angles_degrees": [100.8, 101.2, 104.2, 105.6, 116.8, 129.4]}], "end": [{"atom": "H237", "bonds_angstrom": {"Si117": 1.566, "Si103": 1.675}, "bond_angles_degrees": [166.6]}, {"atom": "Si112", "bonds_angstrom": {"Si103": 2.279, "Si104": 2.321, "Si118": 2.329}, "bond_angles_degrees": [95.8, 114.8, 122.2]}, {"atom": "Si103", "bonds_angstrom": {"H237": 1.675, "Si112": 2.279, "Si93": 2.33, "Si91": 2.334}, "bond_angles_degrees": [97.0, 99.4, 100.1, 102.1, 114.3, 137.6]}, {"atom": "Si117", "bonds_angstrom": {"H237": 1.566, "O187": 1.601, "O213": 1.633, "Si108": 2.502}, "bond_angles_degrees": [94.2, 102.3, 105.3, 105.4, 107.7, 137.4]}]}, "near_atoms_in_HSE06_angstrom": {"start": {"H237": [0.87, 1.22, 0.66], "Si112": [0.89, -0.28, 0.64], "Si103": [-1.05, -0.7, -0.57], "Si93": [-1.04, 1.25, -1.93], "Si104": [2.87, -0.57, -0.56], "Si117": [-2.73, -0.5, 1.1], "O213": [-2.17, 0.64, 2.17], "Si118": [0.98, -0.52, 2.98], "Si100": [-1.12, 3.15, -0.54], "Si91": [-1.01, -2.59, -1.97], "Si85": [0.89, 1.29, -3.31], "Si97": [2.82, 1.35, -1.94], "N134": [0.18, 1.02, 3.57], "O187": [-2.94, -1.78, 2.08], "Si109": [0.85, 3.91, 0.68], "Si157": [-1.54, 0.85, 3.67], "O222": [1.12, 3.25, 2.17], "N129": [0.33, -2.03, 3.67], "Si82": [0.94, -2.55, -3.3], "N139": [2.7, -0.56, 3.25], "Si105": [2.75, 3.34, -0.63], "Si180": [1.06, 2.58, 3.65], "Si108": [-4.79, -0.48, -0.32], "O199": [-4.11, 2.29, 1.4], "O185": [-1.79, -0.48, 4.54], "Si165": [-3.02, -3.07, 3.04], "Si182": [-5.51, 2.13, 2.23], "O211": [-4.85, -0.77, 4.46]}, "top, those over 0.1 Å from the start": {"H237": [0.0, 0.0, 0.0], "Si112": [1.28, 0.33, 0.82], "Si103": [-1.35, -0.68, -0.75], "O222": [1.07, 3.34, 2.23]}, "end, those over 0.1 Å from the start": {"H237": [-1.88, -0.72, 0.23], "Si112": [0.95, 0.13, 0.66], "Si103": [-0.58, -0.67, -0.82], "Si93": [-1.0, 1.28, -2.02], "Si117": [-2.98, -0.43, 1.31], "O213": [-2.25, 0.66, 2.28], "O187": [-3.08, -1.77, 2.19]}}, "run_times": ["r²SCAN relaxation in our DFT code (236 atoms): 60 s on 16 vCPUs (AMD EPYC).", "r²SCAN single point with a search for lower states in our DFT code, 4 runs (236 atoms): 93 to 250 s each on 16 vCPUs (AMD EPYC, Intel Xeon, Intel Xeon 6975P-C).", "sketches of the reaction's routes from a model of springs: 3 s on 2 vCPUs (AMD EPYC).", "searches for saddles and their ends with a learned potential, and not DFT (236 atoms): 35 s on one shared H100.", "r²SCAN single point in our DFT code, 4 runs (236 atoms): 83 to 294 s each on 16 vCPUs (AMD EPYC, Intel Xeon).", "r²SCAN relaxation of a reaction's end in our DFT code, 10 runs (236 atoms): 118 to 416 s each on 16 vCPUs (AMD EPYC, AMD EPYC 9755, Intel Xeon, Intel Xeon 6975P-C).", "r²SCAN elastic band in our DFT code (236 atoms): 3,152 s on 16 vCPUs (AMD EPYC).", "HSE06 relaxation in our DFT code (236 atoms): 245 s on 16 vCPUs (AMD EPYC).", "HSE06 single point with a search for lower states in our DFT code (236 atoms): 29 s on one H200.", "HSE06 relaxation of a reaction's end in our DFT code, 2 runs (236 atoms): 669 to 963 s each on 16 vCPUs (Intel Xeon).", "HSE06 elastic band in our DFT code (236 atoms): 6,146 s on 32 vCPUs (AMD EPYC).", "HSE06 single point with a search for lower states in our DFT code, 3 runs (236 atoms): 37 to 38 s each on one H100.", "HISS single point with a search for lower states in our DFT code, 3 runs (236 atoms): 50 to 53 s each on one H100.", "HISS single point with a search for lower states in our DFT code (236 atoms): 48 s on one H200.", "r²SCAN displacements of hydrogen in our DFT code, 3 runs (236 atoms): 274 to 341 s each on 16 vCPUs (AMD EPYC)."]}